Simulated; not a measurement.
{"film": "amorphous In–Zn oxide (In:Zn = 1:1)", "defect": "an oxygen vacancy", "method": "Plane-wave PAW DFT in VASP 6.6.1, with the potentials In_d, Ga_d_GW, Zn, O and H, at 450 eV, in a periodic amorphous cell of about 72 metal atoms, made self-consistent at the one k-point (¼, ¼, ¼). Each run begins with a rough one in PBEsol, which in a charged cell gives a BRMIX warning, as it starts from neutral atoms. Every run is a single point at a structure that r²SCAN relaxed in our DFT code, in a cell that a learned potential had quenched. A defect's structure is a minimum from a search about one site. It needn't be the lowest there, nor its charge the stable one. The cell has one defect for about 100 O, and a uniform background cancels any charge. Its O are matched to the perfect film's by the least movement, which also names any vacant site, and a distance from the defect is from the nearest of that site and its H. r²SCAN and LAK are meta-GGAs, and HSE06 is a screened hybrid. A quadrupole coupling, as NMR sees it, is C_Q = eQV_zz/h, where V_zz is the largest principal value in size of the electric field gradient at the nucleus, with the atoms at rest and no spin. η is that tensor's asymmetry, from 0 to 1, and near 1 the sign of C_Q means little. Q is 2.85783 for ²H, −25.58 for ¹⁷O, 772 for ¹¹⁵In, 107 for ⁷¹Ga and 122 for ⁶⁷Zn, in mb (Pyykkö, Mol. Phys. 116, 1328, 2018), the last good to 8%. The cores are frozen, so their polarisation is left out. The atoms described are any H, any hydroxyl's O, the nearest metal to any H on metal and, where electrons are trapped, the nearby metal or pair of metals whose spheres gain most s electrons in r²SCAN. Beside an H, those must also match the metals that hold the electrons in our DFT code. If that leaves no O or no metal, the most changed one is added, which is that within 4 Å whose 1s level the defect moves most, up or down. In, Ga and Zn count as bonded to O within 2.65, 2.35 and 2.5 Å, and to H within 2.45, 2.2 and 2.25, and H to O within 1.3.", "film's_making": "The film is modelled by 7 cubic, periodic and stoichiometric cells of 162 atoms, with no surface and no hydrogen of their own. A learned potential cooled each from a melt, at 10 K/ps from 1,900 to 700 K, at no pressure. 5 more of this film's cells were dropped for beginning to crystallise. r²SCAN relaxed the cells to zero pressure, though a cube keeps a shear stress of about 1 GPa, and aged them: it put a vacancy (neutral, and +2) or a proton at each O, or a hydride beside each metal atom, relaxed, undid that and relaxed again, and kept any form that was over 0.04 eV lower with no O–O or metal–metal bond. A wider search can still find lower ones. A sputtered or ALD film isn't made so, and its structure may differ.", "known_errors": "Against PySCF's r²SCAN with all electrons in 11 small molecules, the gradients at In, Ga and Zn were on average 10 to 12% too small with the usual potentials, and 2 to 4% with semicore ones, which free the next s and p shells. With either they were about 4% too small at O, and 3% too large at H. In four cells of amorphous InGaZnO₄, semicore potentials raised In's by 10%, Ga's by 9% and Zn's by 4%. No value here is corrected for that. In five defects' cells with the usual potentials, a cutoff of 600 eV or four k-points moved an element's in r²SCAN by under 1% on average. No larger cell was tried, and no second code has repeated a film.", "lab_check": "Against seven measured couplings of Zn, Ga and O in crystalline oxides and hydroxides, r²SCAN's median miss was 20%, which misses our bar of 15%, LAK's 20% and HSE06's 18%. r²SCAN's were 20 to 26% too small at three Ga, 43% at the one Zn, and up to 17% too large at three O. With semicore potentials, which we tried afterwards, its median miss was 18%. We found none at In or H, or in a film.", "series": "Quadrupole couplings: oxygen vacancies in amorphous In–Zn oxide (In:Zn = 1:1)", "cell": {"name": "cell 4, site 139", "atoms_with_no_defect": "In36 Zn36 O90", "side_Å": 12.76, "film's_density_g/cm³": 6.32}, "charge": "0", "metals_about_the_vacant_site_in_the_perfect_film": "In2Zn3", "atoms_within_4_Å_of_the_defect_or_described_below,_by_their_numbers_in_this_cell,_xyz_in_Å": "the vacant site: 0.00 0.00 0.00; Zn 50: 1.30 0.70 0.84; In 25: 0.34 1.03 -1.68; Zn 47: 0.60 -2.09 0.45; Zn 55: -2.05 -0.93 -1.23; In 23: -1.37 -0.45 2.17; O 140: -0.55 -2.55 -0.92; O 98: 0.58 0.28 2.70; O 121: -2.70 -0.90 0.59; O 85: -1.76 0.81 -2.22; O 79: 1.57 -0.75 -2.60; O 143: -1.75 1.68 1.98; O 100: -0.46 -2.33 2.13; O 158: 3.18 0.27 0.22; Zn 39: -1.95 2.66 0.34; O 97: -0.36 3.20 -0.88; O 135: 2.19 -2.12 1.40; O 124: 1.59 2.55 1.59; Zn 48: 3.30 -0.58 -1.54; O 89: 1.99 2.48 -1.98; In 15: 0.45 -2.61 -2.75; In 19: 0.00 2.39 3.13", "about_this_form": ["In r²SCAN this form's highest filled level lies 0.3 to 0.7 eV under the conduction edge. "], "nuclei": [{"nucleus": "¹⁷O of atom 140", "is": "the most changed O within 4 Å", "neighbours_(and_how_many_O_each_metal_has)": "Zn at 1.85 Å (3 O), In at 2.09 Å (5 O), Zn at 2.10 Å (4 O), Zn at 2.22 Å (4 O)", "from_the_defect_Å": 2.76, "in_the_perfect_film": "Zn at 1.88 Å (4 O), Zn at 2.02 Å (4 O), In at 2.06 Å (5 O), Zn at 2.25 Å (5 O)", "moved_from_there_Å": 0.12, "in_the_perfect_film_in_r²SCAN": {"C_Q_MHz": -2.03, "η": 0.5}, "C_Q_MHz": {"r²SCAN": -1.14, "LAK": -1.08, "HSE06": -1.26}, "η": {"r²SCAN": 0.62, "LAK": 0.65, "HSE06": 0.53}}, {"nucleus": "¹¹⁵In of atom 25", "is": "a metal with a share of the trapped electrons", "neighbours": "O at 2.18, 2.21, 2.27, 2.35 and 2.41 Å; nearest metal Zn at 2.71 Å", "from_the_defect_Å": 2.0, "in_the_perfect_film": "O at 2.12, 2.14, 2.15, 2.23, 2.28 and 2.34 Å; nearest metal Zn at 3.05 Å", "moved_from_there_Å": 0.17, "s_electrons_gained_in_r²SCAN": 0.11, "in_the_perfect_film_in_r²SCAN": {"C_Q_MHz": 171, "η": 0.67}, "C_Q_MHz": {"r²SCAN": 207, "LAK": 215, "HSE06": 220}, "η": {"r²SCAN": 0.85, "LAK": 0.93, "HSE06": 0.89}}, {"nucleus": "⁶⁷Zn of atom 50", "is": "a metal with a share of the trapped electrons", "neighbours": "O at 2.02, 2.02 and 2.05 Å; nearest metal In at 2.71 Å", "from_the_defect_Å": 1.7, "in_the_perfect_film": "O at 1.95, 1.96, 1.97 and 2.01 Å; nearest metal Zn at 2.88 Å", "moved_from_there_Å": 0.3, "s_electrons_gained_in_r²SCAN": 0.05, "in_the_perfect_film_in_r²SCAN": {"C_Q_MHz": 25.1, "η": 0.03}, "C_Q_MHz": {"r²SCAN": 14.3, "LAK": 15.1, "HSE06": 14.9}, "η": {"r²SCAN": 0.71, "LAK": 0.62, "HSE06": 0.67}}], "other_atoms_within_4_Å": {"columns": "the atom (and its neighbours), its distance from the defect in Å, C_Q in MHz in the perfect film in r²SCAN, the same here in r²SCAN, LAK and HSE06, and η here in r²SCAN", "rows": ["Zn 47 (3 O, was 4 O) 2.22 -30.8 43.8 43.8 -45.7 0.97", "Zn 55 (4 O, was 5 O) 2.57 -24.5 27.8 28.2 28.0 0.91", "In 23 (5 O, was 6 O) 2.61 178 147 147 154 0.39", "O 98 (In2Zn2) 2.78 -1.07 -2.41 -2.26 -2.40 0.47", "O 121 (In2Zn2) 2.91 -1.51 -2.01 -1.92 -2.10 0.63", "O 85 (In2Zn2) 2.94 -3.44 -3.96 -3.72 -4.09 0.69", "O 79 (In3Zn) 3.13 -1.37 -1.79 -1.71 -1.95 0.81", "O 143 (In3Zn) 3.13 -1.59 -1.88 -1.81 -1.91 0.18", "O 100 (In2Zn2) 3.19 -2.37 -2.35 -2.15 -2.53 0.41", "O 158 (InZn3) 3.20 -2.26 -1.75 -1.72 -1.85 0.62", "Zn 39 (4 O) 3.32 16.6 16.0 16.4 16.2 0.83", "O 97 (In3Zn) 3.34 2.47 2.73 2.54 2.91 0.22", "O 135 (InZn3) 3.35 -2.23 -2.61 -2.51 -2.66 0.68", "O 124 (In2Zn2) 3.40 -2.09 -2.25 -2.11 -2.42 0.51", "Zn 48 (4 O) 3.69 23.2 24.4 25.0 25.0 0.84", "O 89 (In3Zn) 3.74 -2.38 2.36 2.27 2.42 0.96", "In 15 (5 O) 3.82 274 240 237 252 0.17", "In 19 (6 O) 3.94 149 136 134 144 0.60"]}, "run_times": ["r²SCAN ground state, with core levels and field gradients, in VASP, 2 runs (161 to 162 atoms): 439 to 803 s each on 16 vCPUs (AMD EPYC, Intel Xeon).", "LAK ground state, with core levels and field gradients, in VASP (161 atoms): 688 s on 16 vCPUs (Intel Xeon).", "HSE06 ground state, with core levels and field gradients, in VASP (161 atoms): 2,143 s on 16 vCPUs (AMD EPYC)."]}